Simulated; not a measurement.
{"formula": "K6TaAs4", "space_group": "P6_3mc", "property": "magnetic ground state among collinear orders", "method": {"name": "r²SCAN+rVV10", "program": "dft", "known_error": "On metals with no moment on V to Ni or in an f shell in our tests, it told rightly whether a magnet has a net moment or is an antiferromagnet in 4 of 7, gave moments to 7 of 18 that have no magnetic order, and made weak magnets' moments several times too large. Its competing phases and elements may have used any of our builds. Put on one zero, their energies agreed within 0.13 meV per atom in nine of ten, but about one magnetic run in fifty ended in another state."}, "notes": ["The moments are spins alone, and a site's is that within a sphere whose radius is about 0.4 of its atom's shortest bond.", "A label such as As1 counts that element's sites, in the structure's order.", "The values with spin–orbit coupling rest on a further run, with no atom moved and the spins started along c. All the others leave it out.", "r²SCAN+rVV10 can give a metal moments that are too large, or that the real one lacks, and can choose the wrong order."], "caution": "Some of these results are doubtful; see the notes after them.", "values": {"magnetic_order": "ferromagnetic", "kind_of_order_is_decided_in_this_method": false, "net_moment_μB_per_formula_unit": 1.0, "magnetisation_T": 0.031, "site_moments_μB": {"Ta": -0.08, "As1": 0.13, "As2": 0.1}, "spin_polarisation_at_fermi_level_percent": -99, "whole_band_gap_of_the_insulating_spin_eV": 1.57, "with_spin_orbit": {"net_spin_moment_μB_per_formula_unit": 0.96}, "without_it_on_the_same_k_points": {"net_spin_moment_μB_per_formula_unit": 1.0}, "list_of_orders": [{"order": "parallel spins", "energy_meV_per_magnetic_atom": 0}, {"order": "no moments", "energy_meV_per_magnetic_atom": 56}]}, "structure": {"cell": {"a": 10.349, "c": 8.093}, "sites": [["K", "6c", 0.1444, 0.8556, 0], ["K", "6c", 0.4689, 0.5311, 0.3136], ["Ta", "2b", "1/3", "2/3", 0.7028], ["As", "2b", "1/3", "2/3", 0.0069], ["As", "6c", 0.2013, 0.7987, 0.6097]], "relaxed_in": "r²SCAN+rVV10", "starting_structure": "a calculated one from the Alexandria database"}, "ground_state": {"method": "r²SCAN+rVV10", "program": "dft", "energy_above_hull_meV_per_atom": 13}, "notes_on_the_results": {"notes": ["A rougher run with slight opposed spins ended close enough in energy to parallel spins that those may not be the lowest, so the kind of order isn't decided.", "By their coarse meshes of k-points, the list's energies can be several meV off.", "The polarisation is averaged over about 0.1 eV, and is negative since it favours the minority spin.", "This is the lowest state found from nine collinear starts. The list's distances and energies, per Ta, are from rougher runs with fewer k-points, on the structure relaxed from parallel spins. With the full k-points, and relaxed only where that promised a gain, the best other state lies 56 meV per Ta higher. Most of the moment lies outside the spheres of the atoms that count as magnetic, so these energies aren't couplings between those atoms' spins. One rougher run, whose opposed spins are slight within the atomic spheres, ended 7.4 meV per Ta above parallel spins, and isn't counted among the other states. So parallel spins may lead by less or not at all.", "The ground state's Fermi level lies less than 0.1 eV below a gap of about 1.3 eV, with 2 holes between them for every 22 atoms. It is a half-metal, with its gap in the majority spin."]}}